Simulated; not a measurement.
{"formula": "Sr2FeOsO6", "space_group": "Fm-3m", "property": "effective masses", "method": {"name": "r²SCAN+U without spin–orbit coupling or phonons, as the bare bands' conductivity masses, averaged over each edge's carriers at 300 K", "program": "The DFT code and BoltzTraP2 26.3.1", "known_error": "We have no test on magnets, whose masses depend strongly on the functional and the U."}, "notes": ["The distance to the next band is the least at one k-point, among the states within 0.1 eV of the edge.", "The masses are averaged over magnetic domains.", "Spin–orbit coupling on its heavy atoms can change the masses markedly.", "The moments are held in their order, which a real crystal may have lost at 300 K. Another order, even of nearly the same energy, can halve or double a heavy mass.", "These masses can depend strongly on the U, and with the same U two codes differed by a quarter in one of our tests. Real carriers in such a crystal may hop as small polarons, which are left out.", "The remaining notes are on the crystal's structure and ground state.", "A real form can lie above another if it is made at high pressure or temperature. DFT can also misrank two forms, as r²SCAN puts rutile above anatase, and hcp Co above bcc.", "The magnetic orders were compared without spin–orbit coupling, which is strong on Os, and can change which is lowest.", "r²SCAN+U can choose the wrong magnetic order, or give one to a crystal that really has none."], "caution": "Some of these results are doubtful; see the notes after them.", "structure": {"cell": {"a": 7.88}, "sites": [["Sr", "8c", 0.25, 0.25, 0.25], ["Fe", "4a", 0, 0, 0], ["Os", "4b", 0.5, 0.5, 0.5], ["O", "24e", 0.2531, 0, 0]], "relaxed_in": "r²SCAN+U (U = 2.5 eV on Fe)", "starting_structure": "a calculated one from the Materials Project"}, "values": {"electron_mass_mₑ": 1.6, "electron_density_of_states_mass_mₑ": 2.5, "effective_density_of_conduction_states_at_300_K_per_cm3": 9.7e+19, "distance_to_the_next_conduction_band_of_its_spin_eV": 0.12, "hole_mass_mₑ": 1.5, "hole_density_of_states_mass_mₑ": 2.9, "effective_density_of_valence_states_at_300_K_per_cm3": 1.2e+20, "distance_to_the_next_valence_band_of_its_spin_eV": 0.58}, "ground_state": {"method": "r²SCAN+U", "program": "dft", "energy_above_hull_meV_per_atom": 8, "magnetic_order": "antiferromagnetic"}, "notes_on_the_results": {"notes": ["The gap of these bands, 0.65 eV, is well under HSE06's, 1.79, but HSE06 can overstate the gaps of such compounds, so either may be the nearer.", "The magnetic cell is twice as large as the crystal's primitive cell. That folds the bands, so the next band can be the same one, brought from another wavevector.", "The remaining notes are on the crystal's structure and ground state.", "The crystal lies 8 meV per atom above another structure of this formula, one from our own calculations in space group I4/m.", "In its magnetic order, a distortion strains the crystal by up to 0.8%, which is averaged out in the structure that is given.", "The crystal has moments on Os, which has no U, and in our tests on such compounds the gap in r²SCAN+U was typically a third of HSE06's."]}, "run_times": {"this_property": ["r²SCAN+U single point with band energies, 5 runs (20 atoms, 256 k-points, spin-polarised): from 15 s (bands at 32 k-points) to 52 s (bands at 320 k-points) on 16 vCPUs (AMD EPYC), summing to 2.6 min.", "BoltzTraP2, band interpolation and Boltzmann transport (20 atoms, 8 bands, 425 irreducible k-points): 6 s on 4 vCPUs (AMD EPYC).", "Together these used 43 vCPU-minutes."]}}